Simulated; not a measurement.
{"formula": "Pb2VO2(SeO3)2Cl", "space_group": "P2_1", "property": "the band gap in the modified Becke–Johnson potential, a semilocal stand-in for a hybrid", "method": {"name": "the mBJ potential, starting from the crystal as relaxed in r²SCAN", "program": "VASP 6.6.1", "run_in": "mBJ", "in_general": "Tran and Blaha's potential (2009) is made for gaps. It is self-consistent on the ground state's structure and magnetic order, without spin–orbit coupling. In our tests against measured gaps, it erred by 0.2 eV without bias for 29 common s–p semiconductors, where r²SCAN was 0.55 too low. mBJ averaged 0.7 too low for wide-gap insulators, 0.4 for empty d shells and 1.3 for copper(I). Open d shells can be far off. VASP gives the potential and its levels, and our own scripts find the band edges.", "caveats": ["The authors of mBJ fitted its two parameters to the measured band gaps of 23 solids, and this crystal may have been among them."]}, "structure": {"cell": {"a": 8.404, "b": 5.297, "c": 10.774, "beta": 112.11}, "sites": [["Pb", "2a", 0.1771, 0, 0.1862], ["Pb", "2a", 0.2982, 0.4585, 0.5028], ["V", "2a", 0.3517, 0.4724, 0.94], ["Se", "2a", 0.1265, 0.963, 0.8052], ["Se", "2a", 0.4897, 0.4534, 0.2737], ["Cl", "2a", 0.1212, 0.9408, 0.4424], ["O", "2a", 0.0864, 0.4136, 0.2555], ["O", "2a", 0.1352, 0.2333, 0.8939], ["O", "2a", 0.1843, 0.7366, 0.934], ["O", "2a", 0.3268, 0.3848, 0.127], ["O", "2a", 0.3341, 0.5108, 0.7862], ["O", "2a", 0.4188, 0.709, 0.334], ["O", "2a", 0.4409, 0.2278, 0.3698], ["O", "2a", 0.4734, 0.1547, 0.969]], "relaxed_in": "r²SCAN", "starting_structure": "a measured one from the Crystallography Open Database"}, "values": {"band_gap_in_mBJ_in_eV": 1.71, "excess_of_the_least_direct_gap_over_the_band_gap_in_mBJ_in_eV": 0.08}, "notes_on_the_results": {"notes": ["Band gap in mBJ, by VASP, on the structure that r²SCAN gave: 1.71 eV, indirect, from a point near k = (0, 0.36, 0.5) to Γ. The least direct gap is 1.79 eV, at the zone-boundary point k = (0, 0, 0.5). Here k is in the reciprocal axes of the conventional cell.", "The potential's strength c, which follows from the cell's mean of |∇ρ|/ρ, is 1.39. Becke and Johnson's own potential has c = 1.", "Band gap in r²SCAN itself, by our DFT code in the ground state: 1.60 eV, indirect, from a point near k = (0, 0.36, 0.5) to Γ."]}, "run_times": {"this_calculation": ["VASP, mBJ ground state and band-edge search (28 atoms, 24 k-points): 17 min on 16 vCPUs (AMD EPYC)."]}}